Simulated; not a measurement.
{"formula": "TaFe2", "space_group": "P6_3/mmc", "property": "relaxed structure and ground state", "method": {"name": "AM05", "program": "VASP 6.6.1", "in_general": "The crystal is relaxed with density functional theory in VASP, a plane-wave PAW code, using AM05, a GGA functional, with spin. DFT starts from a learned potential's guess (PET-MAD or PET-OMat) where that lies near the starting structure, and from the starting structure too where the guess goes far. A few collinear magnetic orders are tried wherever a moment survives, and the relaxation keeps the starting symmetry unless such an order lowers it. All this is at 0 K, for perfectly ordered crystals, without zero-point energy, spin–orbit coupling, a Hubbard U or long-range dispersion forces. VASP gives the energies, forces and stresses, and our own optimiser moves the atoms and the cell, with the stress corrected for the finite cutoff."}, "structure": {"cell": {"a": 4.694, "c": 7.713}, "sites": [["Ta", "4f", "1/3", "2/3", 0.0659], ["Fe", "2a", 0, 0, 0], ["Fe", "6h", 0.8293, 0.6586, 0.25]], "relaxed_in": "AM05", "starting_structure": "a calculated one from the Materials Project", "before_relaxation": {"space_group": "P6_3/mmc", "cell": {"a": 4.865, "c": 7.906}, "sites": [["Ta", "4f", "1/3", "2/3", 0.0577], ["Fe", "2a", 0, 0, 0], ["Fe", "6h", 0.8307, 0.6614, 0.25]]}}, "values": {"volume_Å3_per_atom": 12.26, "density_g_per_cm3": 13.21, "formation_energy_eV_per_atom": -0.255, "band_gap_eV": 0.0, "magnetic_order": "ferrimagnetic", "net_spin_moment_μB_per_formula_unit": 0.4, "largest_atomic_spin_moment_μB": 0.67}, "notes_on_the_results": {"notes": ["Relaxed TaFe₂: space group P6_3/mmc, 12 atoms in the primitive cell, 12.26 Å³ per atom, 13.21 g/cm³", "Neighbours: Ta has 12 Fe (6 at 2.74, 3 at 2.76 and 3 at 2.77 Å) and 4 Ta (1 at 2.84 and 3 at 2.89 Å). Fe1 has 6 Fe at 2.38 Å and 6 Ta at 2.76 Å [icosahedron]. Fe2 has 6 Fe (2 at 2.29, 2 at 2.38 and 2 at 2.40 Å) and 6 Ta (4 at 2.74 and 2 at 2.77 Å) [icosahedron].", "Formation energy: −0.255 eV per atom, from bcc Ta (space group Im-3m) and hcp Fe (space group P6_3/mmc, antiferromagnetic in AM05, unlike the real metal; AM05 puts this form 46 meV per atom lower than bcc Fe).", "Magnetism: undecided, since the lowest states are too close to rank with confidence. One has opposed spins and no net moment, and the results here are for another, which is ferrimagnetic, with a net moment of 0.40 μB per formula unit (μ₀M = 0.128 T). Spins are parallel out to 2.29 Å, and opposed in all of the Fe1–Fe2 pairs at 2.38 Å and in none of the Fe2–Fe2 pairs at 2.40 Å. The moments within atomic spheres, whose radii are about 0.4 of each atom's shortest bond and so grow with it, are Ta −0.07, Fe1 −0.67, Fe2 0.56 μB. DFT often gives a metal weak moments that the real one lacks, so these may not be real.", "This is the lowest state found from 30 collinear starts. On the structure relaxed from parallel spins, rougher runs with fewer k-points give the states these energies in meV per Fe, by the share of pairs that are opposed: this order (none of Fe2–Fe2 at 2.29 Å, all of Fe1–Fe2 at 2.38 Å, none of Fe2–Fe2 at 2.40 Å, none at 4.07 Å and none at 4.10 Å), 0; none of Fe2–Fe2 at 2.29 Å, none at 2.40 Å, none at 4.07 Å and all at 4.10 Å (0.8 μB on only 3/4 of the Fe), +3.5; parallel (0.2 to 0.8 μB on Fe), +3.9. Some spins of a parallel start turned over by themselves, so there is no relaxed parallel state to compare with. The list leaves out further states, from +4.5 up.", "Band gap (AM05): none, so it is a metal. The density of states at the Fermi level, averaged over about 0.1 eV, is 0.92 per eV per atom. Its spin polarisation is 2%, in favour of the minority spin."]}, "run_times": {"this_calculation": ["VASP, AM05 single point, 34 runs (12 atoms): from 67 s (196 k-points, light settings) to 25 min (405 k-points, spin-polarised) on 16 vCPUs, summing to 3.7 h.", "VASP, AM05 single point, 4 runs (24 atoms, 96 k-points, spin-polarised, light settings): 16 min to 2.1 h each on 32 vCPUs, summing to 3.3 h.", "The learned potential PET-OMat, finite-difference Hessian to precondition DFT's relaxation, 14 runs (12 atoms): 8 to 13 s each on 4 vCPUs (AMD EPYC), summing to 2.3 min.", "VASP, AM05 relaxation, 14 runs (12 atoms, spin-polarised): from 14 min (196 k-points, 6 steps) to 87 min (405 k-points, 12 steps) on 16 vCPUs, summing to 7.0 h.", "VASP, AM05 single point with band energies (12 atoms, 405 k-points, bands at 88 k-points, spin-polarised): 11 min on 16 vCPUs (Intel Xeon).", "Together these used 280 vCPU-hours."]}}